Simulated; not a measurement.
{"formula": "La2Ni3InGe4", "space_group": "P-4m2", "property": "Bader charges", "method": {"name": "r²SCAN, with Bader's analysis of the density", "program": "our DFT code", "known_error": "In our tests on over 100 crystals, our DFT code's and VASP's mean charges of an element differed by 0.01 e in the median, and by about 0.3 e at most, in perchlorates, where our DFT code's match a calculation with all the electrons."}, "notes": ["Sites are numbered by element in the order of the structure's list, and are given only where an element's atoms differ by 0.05 e or more.", "A Bader charge is not an oxidation state: in a salt it's usually smaller, and in an alloy it also counts how the atoms share the space.", "Our own script averages the atoms' charges, and gives any maximum of the density on a bond between two like atoms of a non-metal or metalloid to those atoms.", "Electrons between the atoms, as in an electride, count as an atom's unless the density has a maximum there."], "structure": {"cell": {"a": 4.235, "c": 10.284}, "sites": [["La", "2g", 0, 0.5, 0.2674], ["Ni", "1a", 0, 0, 0], ["Ni", "2g", 0, 0.5, 0.6121], ["In", "1b", 0.5, 0.5, 0], ["Ge", "1c", 0.5, 0.5, 0.5], ["Ge", "1d", 0, 0, 0.5], ["Ge", "2g", 0, 0.5, 0.8432]], "relaxed_in": "r²SCAN", "starting_structure": "a calculated one from the Alexandria database"}, "values": {"mean_charges_e": {"La": 1.51, "Ni": -0.42, "In": 0.24, "Ge": -0.5}, "charges_of_unlike_sites_e": {"Ni1": -0.3, "Ni2": -0.48, "Ge1": -0.28, "Ge2": -0.27, "Ge3": -0.72}, "mean_basin_volumes_Å3": {"La": 21.2, "Ni": 15.2, "In": 19.6, "Ge": 19.2}}, "ground_state": {"method": "r²SCAN", "program": "our DFT code", "energy_above_hull_meV_per_atom": 40, "magnetic_order": "none"}, "run_times": {"this_property": ["Our DFT code, r²SCAN single point with Bader charges (10 atoms, 486 k-points): 59 s on 4 vCPUs (AMD EPYC)."]}}